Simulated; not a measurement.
{"formula": "Ba4LaMg5", "space_group": "P4/mmm", "property": "magnetic ground state among collinear orders", "method": {"name": "r²SCAN", "program": "dft", "known_error": "On metals with no moment on V to Ni or in an f shell in our tests, it told rightly whether a magnet has a net moment or is an antiferromagnet in 4 of 7, gave moments to 7 of 18 that have no magnetic order, and made weak magnets' moments several times too large. Its competing phases and elements may have used any of our builds. Put on one zero, their energies agreed within 0.13 meV per atom in nine of ten, but about one magnetic run in fifty ended in another state."}, "notes": ["The moments are spins alone, and a site's is that within a sphere whose radius is about 0.4 of its atom's shortest bond."], "caution": "Some of these results are doubtful; see the notes after them.", "structure": {"cell": {"a": 4.259, "c": 21.866}, "sites": [["Ba", "2g", 0, 0, 0.1884], ["Ba", "2g", 0, 0, 0.3963], ["La", "1a", 0, 0, 0], ["Mg", "1d", 0.5, 0.5, 0.5], ["Mg", "2h", 0.5, 0.5, 0.0806], ["Mg", "2h", 0.5, 0.5, 0.2934]], "relaxed_in": "r²SCAN", "starting_structure": "a calculated one from the Alexandria database"}, "values": {"magnetic_order": "ferromagnetic", "kind_of_order_is_decided_in_this_method": false, "net_moment_μB_per_formula_unit": 0.24, "magnetisation_T": 0.007, "site_moments_μB": {"La": 0.12}, "spin_polarisation_at_fermi_level_percent": -5, "list_of_orders": [{"order": "parallel spins", "energy_meV_per_magnetic_atom": 0}, {"order": "no moments", "energy_meV_per_magnetic_atom": 6.7}]}, "ground_state": {"method": "r²SCAN", "program": "dft", "energy_above_hull_meV_per_atom": 33}, "notes_on_the_results": {"notes": ["By their coarse meshes of k-points, the list's energies can be several meV off.", "The polarisation is averaged over about 0.1 eV, and is negative since it favours the minority spin.", "The magnetic order is undecided, since a rougher run with opposed spins, which are slight within the atomic spheres, ended near or below parallel spins and wasn't followed up. The values are for the lowest of the other states. DFT often gives a metal weak moments that the real one lacks, so this one's may not be real.", "No state is clearly lower than this one, of those found from five collinear starts. The list's distances and energies, per La, are from rougher runs with fewer k-points, on the structure relaxed from parallel spins. With the two compared states relaxed and with the full k-points, the best other state lies 5.1 meV per La higher. One rougher run, whose opposed spins are slight within the atomic spheres, ended 0.4 meV per La below parallel spins, and isn't counted among the other states. So parallel spins may lead by less or not at all."]}}